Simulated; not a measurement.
{"formula": "Cs8Ga11Cl", "space_group": "R-3c", "property": "elastic stiffness", "method": {"name": "r²SCAN, from the stresses under strains of about 1% with the atoms relaxed, at 0 K", "program": "dft", "known_error": "In our tests of r²SCAN on semiconductors and insulators without moments, the bulk modulus was typically 6% from the measured one (167 crystals), and the shear modulus 4%, mostly too high (57)."}, "notes": ["The constants are the independent ones, in Voigt's notation, with x along a and y in the plane of a and b.", "The first three moduli are a polycrystal's, as Hill's means of Reuss's and Voigt's bounds, and they give the sound speeds and the Debye temperature. The hydrostatic bulk modulus is a single crystal's, in the limit of zero pressure. The minimum conductivity is Cahill's estimate of what vibrations alone would carry in the same solid fully disordered, at high temperature, and isn't the crystal's.", "An elastically stable crystal can still have unstable vibrations.", "The remaining notes are on the crystal's structure and ground state.", "The gap in r²SCAN is typically 20 to 30% too narrow, by our tests."], "structure": {"cell": {"a": 10.023, "c": 50.718}, "sites": [["Cs", "12c", 0, 0, 0.0743], ["Cs", "36f", 0.0277, 0.4058, 0.3107], ["Ga", "12c", 0, 0, 0.2064], ["Ga", "18e", 0.1848, 0, 0.25], ["Ga", "36f", 0.0013, 0.2506, 0.7233], ["Cl", "6b", 0, 0, 0]], "relaxed_in": "r²SCAN", "starting_structure": "a calculated one from the Materials Project"}, "values": {"bulk_modulus_GPa": 13.7, "shear_modulus_GPa": 9.0, "young_modulus_GPa": 22.2, "poisson_ratio": 0.23, "elastically_stable": true, "elastic_constants_GPa": {"C11": 25.6, "C12": 8.2, "C13": 8.6, "C33": 21.8, "C44": 10.6, "C14": 0.7}, "density_g_per_cm3": 4.21, "hydrostatic_bulk_modulus_GPa": 13.7, "bulk_modulus_bounds_GPa": [13.7, 13.7], "shear_modulus_bounds_GPa": [8.9, 9.2], "universal_anisotropy_index": 0.13, "bulk_over_shear_modulus": 1.52, "young_moduli_along_x_y_z_GPa": [21.1, 21.1, 17.4], "linear_compressibilities_along_x_y_z_per_TPa": [22.4, 22.4, 28.2], "longitudinal_sound_speed_km_per_s": 2.47, "transverse_sound_speed_km_per_s": 1.46, "mean_sound_speed_km_per_s": 1.62, "debye_temperature_K": 145, "minimum_lattice_thermal_conductivity_W_per_m_K": 0.27}, "ground_state": {"method": "r²SCAN", "program": "dft", "energy_above_hull_meV_per_atom": 0, "magnetic_order": "none"}, "run_times": {"this_property": ["r²SCAN relaxation in a fixed cell for the elastic constants, 5 runs (40 atoms, 16 k-points): from 12 s (1 step) to 38 s (5 steps) on 16 vCPUs (AMD EPYC), summing to 2.6 min."]}}